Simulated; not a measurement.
{"formula": "MnInO3", "space_group": "P6_3/mmc", "property": "band gap and magnetic moments under pressure", "method": {"name": "r²SCAN+U (U = 1.7 eV on Mn), from cells of slightly less and more volume with the shape and atoms relaxed, at 0 K", "program": "dft", "known_error": "In our tests of r²SCAN on nine mostly stiff crystals without moments, the gap's dE/d ln V was on average 1.0 eV from the measured one and its dE/dP 7 meV per GPa, though a soft crystal's error per GPa can be many times that, and those tests say nothing of a magnet's slopes."}, "notes": ["The remaining notes are on the crystal's structure and ground state.", "Another structure of this formula, one from the Materials Project in space group P6_3cm, lies 6 meV per atom below the crystal.", "A real form can lie above another if it is made at high pressure or temperature. DFT can also misrank two forms, as r²SCAN puts rutile above anatase, and hcp Co above bcc.", "In our tests on oxides, the gap in r²SCAN with a U missed measured ones by 0.5 eV on average, and was about as often too wide as too narrow.", "r²SCAN+U can choose the wrong magnetic order, or give one to a crystal that really has none."], "caution": "The crystal's structure or ground state is in some doubt; see the notes after the results.", "structure": {"cell": {"a": 3.403, "c": 11.599}, "sites": [["Mn", "2c", "1/3", "2/3", 0.25], ["In", "2a", 0, 0, 0], ["O", "2b", 0, 0, 0.25], ["O", "4f", "1/3", "2/3", 0.0852]], "relaxed_in": "r²SCAN+U (U = 1.7 eV on Mn)", "starting_structure": "a calculated one from the Materials Project"}, "values": {"gap_slope_with_pressure_meV_per_GPa": 15.2, "gap_slope_with_log_volume_eV": -2.87, "least_direct_gap_slope_with_log_volume_eV": -3.66, "log_moment_slope_with_log_volume": 0.34, "hydrostatic_bulk_modulus_GPa": 189}, "ground_state": {"method": "r²SCAN+U", "program": "dft", "energy_above_hull_meV_per_atom": 7, "band_gap_eV": 0.75, "magnetic_order": "antiferromagnetic", "kind_of_order_is_decided_in_this_method": false}, "notes_on_the_results": {"notes": ["With 2% less and more volume (steps of 0.02 in ln V), and the shape and atoms relaxed, in the same magnetic order, the pressure changes by +3.94 and −3.60 GPa, which is a bulk modulus of 189 GPa. Each 1% of volume changes a by 0.34% and c by 0.32%.", "The r²SCAN+U gap changes by +56 meV when squeezed and by −58 meV when stretched, so dE/d ln V is −2.87 eV and dE/dP is 15.2 meV per GPa.", "The least direct gap changes by +72 meV when squeezed and by −74 meV when stretched, so its dE/d ln V is −3.66 eV and its dE/dP is 19.4 meV per GPa.", "The integral of the spin density's size, which is 0.80 μB per atom, changes by −0.67% when squeezed and by +0.70% when stretched, so d ln m/d ln V is 0.34.", "The remaining notes are on the crystal's structure and ground state.", "The magnetic order is undecided, since the states that were compared may fill their orbitals differently.", "In rougher runs, whose k-points may differ, another magnetic order has nearly the lowest one's energy, and a gap in r²SCAN+U that is about 0.4 eV wider.", "In its magnetic order, a distortion strains the crystal by up to 0.6%, which is averaged out in the structure that is given."]}, "run_times": {"this_property": ["r²SCAN+U relaxation in a fixed cell, 6 runs (20 atoms, 180 k-points, spin-polarised): from 17 s (2 steps) to 35 s (4 steps) on 16 vCPUs, summing to 2.5 min.", "r²SCAN+U single point with band energies, 3 runs (20 atoms, 180 k-points, bands at 37 k-points, spin-polarised): 13 to 16 s each on 16 vCPUs (AMD EPYC), summing to 42 s.", "Together these used 51 vCPU-minutes."]}}